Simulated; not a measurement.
{"formula": "UPd2Ga", "space_group": "Pnma", "property": "surface energy and work function", "of": {"face": "(1 1 0)", "termination": "PdGa, with U at 0.43 Å beneath it as cut"}, "method": {"name": "r²SCAN on a slab", "program": "dft", "known_error": "In our r²SCAN tests on four faces of Fe and Ni, work functions were 0.25 to 1.0 eV too low, and Fe's mean surface energy matched measurement; other magnets' are untested."}, "notes": ["The slab was started in the crystal's magnetic order, and no other was tried at the face.", "Its f electrons can settle in other orbitals than the crystal's, which isn't checked directly. In our tests that moved a metal's surface energy by about 0.1 J/m², and made an oxide's far too high.", "The surface stress is rough: in our test on one face of a metal, it went from 0.8 to 1.9 N/m with the mesh and the thickness.", "The moments are sizes, for each element's outermost atoms, however deep those lie. Each is within a sphere whose radius is about 0.4 of its atom's shortest bond, so a change in that bond at the face changes the value by that alone.", "The cut breaks 13.6 U–Pd (3.03 to 3.25 Å), 10.2 Pd–Ga (2.56 to 2.67 Å), 6.8 Pd–Pd (2.80 to 2.96 Å) and 3.4 U–Ga (3.14 Å) bonds per nm², for the two new faces together.", "The slab is bare and stoichiometric. A learned potential (PET-OMat) chose its cut and starting positions, from which r²SCAN relaxed it. A reconstruction may have been missed, and no other thickness was tried.", "The values leave out spin–orbit coupling.", "The remaining notes are on the crystal's structure and ground state.", "A partly filled 5f shell has several states in r²SCAN, and a calculation can end in one that is up to 0.1 eV per atom above the lowest, with another gap and another ranking of the magnetic orders. In our tests, r²SCAN's volumes for metals with moments on uranium ran from 4% too small to 7% too large.", "DFT can miss strong correlation in the 5f bands of uranium, so the real states at the Fermi level may be quite different.", "r²SCAN can give a metal moments that are too large, or that the real one lacks, and can choose the wrong order."], "caution": "The crystal's structure or ground state is in some doubt; see the notes after the results.", "structure": {"cell": {"a": 7.459, "b": 7.079, "c": 5.701}, "sites": [["U", "4c", 0.0332, 0.25, 0.1493], ["Pd", "8d", 0.1817, 0.052, 0.5794], ["Ga", "4c", 0.3833, 0.25, 0.8443]], "relaxed_in": "r²SCAN", "starting_structure": "a calculated one from the Materials Project", "slab": {"atoms": 96, "thickness_A": 15.4, "surface_cell": {"a": 11.4, "b": 11.75, "gamma": 61.1}}}, "values": {"surface_energy_J_per_m2": 1.27, "work_function_eV": 3.87, "tensile_surface_stress_averaged_over_directions_N_per_m": 0.9, "outer_atoms_move_out_from_slab_middle_A": {"Ga": 0.02, "Pd": -0.33}, "moment_within_spheres_of_topmost_atoms_μB": {"U": 2.65}, "their_moment_within_spheres_in_the_crystal_μB": {"U": 2.46}}, "ground_state": {"method": "r²SCAN", "program": "dft", "energy_above_hull_meV_per_atom": 2, "magnetic_order": "antiferromagnetic"}, "notes_on_the_results": {"notes": ["Another cut of this face gives 1.27 J/m².", "The remaining notes are on the crystal's structure and ground state.", "The ground state's moments on uranium are the spins alone, without the orbital moments that spin–orbit coupling brings. The real moments on uranium, and their order, may be quite different, and in many such metals they vanish.", "In its magnetic order, a distortion shifts atoms by up to 0.02 Å, which is averaged out in the structure that is given.", "Spin–orbit coupling takes the ground state's density of states at the Fermi level from 0.56 to 0.72 per eV per atom. So large a change may come from a sharp peak, and is then unreliable."]}, "run_times": {"this_property": ["The learned potential PET-OMat, first guess at the structure, which DFT may not use (32 atoms): 7 s on 4 vCPUs (AMD EPYC).", "The learned potential PET-OMat, screening and relaxations of candidate slabs, 4 runs (at most 96 atoms): from 63 s (1 face) to 3.5 min (8 faces) on 16 vCPUs, summing to 7.3 min.", "r²SCAN relaxation in a fixed cell, 2 runs (96 atoms, 16 k-points, spin-polarised, cell with vacuum): 19 min (7 steps) and 23 min (8 steps) on 32 vCPUs (Intel Xeon).", "r²SCAN relaxation in a fixed cell, 2 runs (64 atoms, spin-polarised, cell with vacuum): 7.1 min (16 k-points, 5 steps) and 19 min (20 k-points, 6 steps) on 16 vCPUs (Intel Xeon).", "r²SCAN single point, 7 runs (spin-polarised): from 4.5 min (32 atoms, 324 k-points) to 22 min (96 atoms, 25 k-points, cell with vacuum) on 16 vCPUs, summing to 81 min.", "Together these used 53 vCPU-hours.", "These runs were for 4 cuts of its faces together."]}}